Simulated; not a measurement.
{"formula": "HfPt2Cu", "space_group": "I4/mmm", "property": "electric field gradients and quadrupole couplings", "method": {"name": "r²SCAN", "program": "dft", "known_error": "These runs use's own PAW data, which differ from the ground state's."}, "notes": ["The gradients are for atoms at rest. Vzz is the tensor's principal value of largest size. A coupling is the size of eQVzz/h, for the isotope's tabulated quadrupole moment Q (Stone, IAEA, INDC(NDS)-0833, 2021).", "Spin–orbit coupling is left out, which can move the gradients at and beside Hf and Pt. In our tests it moved some heavy elements' by next to nothing, and Bi's in Bi₂Se₃ by over half.", "We haven't compared a gradient at Pt with measurement, so the known error doesn't cover it."], "caution": "Some of these results are doubtful; see the notes after them.", "values": {"sites": {"Hf": {"Vzz_1e21_V_per_m2": -9.45, "asymmetry": 0.0, "isotope": "177Hf", "quadrupole_coupling_size_MHz": 770, "highest_NQR_line_MHz": 165}, "Pt": {"Vzz_1e21_V_per_m2": 7.53, "asymmetry": 0.0, "Vzz_axis": "along c"}, "Cu": {"Vzz_1e21_V_per_m2": -3.95, "asymmetry": 0.0, "isotope": "63Cu", "quadrupole_coupling_size_MHz": 21.0, "highest_NQR_line_MHz": 10.5}}}, "structure": {"cell": {"a": 3.998, "c": 7.732}, "sites": [["Hf", "2a", 0, 0, 0], ["Pt", "4d", 0, 0.5, 0.25], ["Cu", "2b", 0, 0, 0.5]], "relaxed_in": "r²SCAN", "starting_structure": "a calculated one from the Open Quantum Materials Database"}, "ground_state": {"method": "r²SCAN", "program": "dft", "energy_above_hull_meV_per_atom": 0, "magnetic_order": "none"}, "notes_on_the_results": {"notes": ["By Löwdin's projections in the DFT code, Pt's d orbitals hold 8.97 electrons, and dxy + dx²−y² − (dxz + dyz)/2 − dz² is −0.02, with z along the axis of Vzz. These counts move charge from anions to cations, so they compare only between sites with like neighbours, and to about 0.03 electron. A positive imbalance makes Vzz more positive, but uneven p orbitals, which aren't counted, often outweigh it.", "The gradient at Pt is what is left of large parts that cancel.", "At Hf and Cu, a coarser mesh of k-points may change the gradient by up to a quarter, or by 0.04 × 10²¹ V/m² where it is small.", "The remaining notes are on the crystal's structure and ground state.", "Learned potentials relaxed some other structures of this formula and put them higher, and DFT didn't calculate them, so one may still be lower."]}, "run_times": {"this_property": ["r²SCAN single point with electric field gradients (4 atoms, 16,000 k-points): 73 s on 4 vCPUs (Intel Xeon).", "r²SCAN single point with electric field gradients on a coarser k-mesh as a check (4 atoms, 6,615 k-points): 84 s on 4 vCPUs (Intel Xeon).", "r²SCAN single point (4 atoms, 3,456 k-points): 32 s on 4 vCPUs (AMD EPYC).", "Together these used 13 vCPU-minutes."]}}